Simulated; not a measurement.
{"formula": "CaAg3Fe4O12", "space_group": "Im-3", "property": "magnetic ground state among collinear orders", "method": {"name": "r²SCAN+U (U = 2.5 eV on Fe)", "program": "dft", "known_error": "On oxides and halides with a U in our tests, it told rightly whether a magnet has a net moment or is an antiferromagnet in 158 of 184, missed measured ordered moments by 0.3 μB on average, and gave an order to 10 of 11 that really have none. Its competing phases and elements may have used any of our builds. Put on one zero, their energies agreed within 0.13 meV per atom in nine of ten, but about one magnetic run in fifty ended in another state."}, "notes": ["The moments are spins alone, and a site's is that within a sphere whose radius is about 0.4 of its atom's shortest bond."], "caution": "Some of these results are doubtful; see the notes after them.", "structure": {"cell": {"a": 7.531}, "sites": [["Ag", "6b", 0, 0.5, 0.5], ["Ca", "2a", 0, 0, 0], ["Fe", "8c", 0.25, 0.25, 0.25], ["O", "24g", 0, 0.1781, 0.3]], "relaxed_in": "r²SCAN+U (U = 2.5 eV on Fe)", "starting_structure": "a calculated one from the Open Quantum Materials Database"}, "values": {"magnetic_order": "antiferromagnetic", "kind_of_order_is_decided_in_this_method": true, "net_moment_μB_per_formula_unit": 0.0, "site_moments_μB": {"Fe": [3.84, -3.84], "O": [0.08, -0.08, 0.0]}, "list_of_orders": [{"order": "the ground state's order (spins opposed in 2/3 of the Fe–Fe pairs at 3.77 Å and 2/3 at 5.33 Å)", "energy_meV_per_magnetic_atom": -35}, {"order": "spins opposed in all of the Fe–Fe pairs at 3.77 Å and none at 5.33 Å", "energy_meV_per_magnetic_atom": -33}, {"order": "spins opposed in 1/3 of the Fe–Fe pairs at 3.77 Å and 2/3 at 5.33 Å", "energy_meV_per_magnetic_atom": -29}, {"order": "spins opposed in 1/3 of the Fe–Fe pairs at 3.77 Å and half at 5.33 Å", "energy_meV_per_magnetic_atom": -18.4}, {"order": "parallel spins", "energy_meV_per_magnetic_atom": 0}]}, "ground_state": {"method": "r²SCAN+U", "program": "dft", "energy_above_hull_meV_per_atom": 28}, "notes_on_the_results": {"notes": ["By their coarse meshes of k-points, the list's energies can be several meV off.", "Spins are opposed in 2/3 of the Fe–Fe pairs at 3.77 Å and in 2/3 at 5.33 Å. The spins form alternating (110) layers, 2.7 Å apart. The pairs that O bridges at over 140° are Fe–O–Fe at 3.77 Å (141°), 2/3 opposed.", "This is the lowest state found from ten collinear starts. The list's distances and energies, per Fe, are from rougher runs with fewer k-points, on the structure relaxed from parallel spins. With the two compared states relaxed and with the full k-points, this state lies 39 meV per Fe below parallel spins. The list leaves out the state without moments, which lies at +2116.", "In its magnetic order, a distortion strains the crystal by up to 0.6%, which is averaged out in the structure that is given.", "The electrons with a U may settle in several states, and this is the lowest that a search found in this cell.", "The ground state's Fermi level lies about 0.4 eV below a gap of about 0.5 eV, with 1 hole between them for every 20 atoms.", "The crystal comes out as a metal with its U, which suits insulators: a U favours moments, and an order of charges or orbitals that would open a gap can be missed."]}}